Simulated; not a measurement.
{"formula": "Cs2RbTlBr6", "space_group": "P2_1/c", "property": "electric field gradients and quadrupole couplings", "method": {"name": "r²SCAN+rVV10", "program": "dft", "known_error": "In our tests on 74 crystals, 83 quadrupole couplings of various elements lay typically 10% from the measured ones, and within 25% four times in five, though small ones can be far off."}, "notes": ["The gradients are for atoms at rest. Vzz is the tensor's principal value of largest size. A coupling is the size of eQVzz/h, for the isotope's tabulated quadrupole moment Q (Stone, IAEA, INDC(NDS)-0833, 2021). A site's number counts its element's sites in the structure's order.", "Spin–orbit coupling is left out, which can move the gradients at and beside Tl. In our tests it moved some heavy elements' by next to nothing, and Bi's in Bi₂Se₃ by over half.", "We haven't compared a gradient at Tl with measurement, so the known error doesn't cover it.", "The remaining notes are on the crystal's structure and ground state.", "The gap of a halide in r²SCAN+rVV10 is typically 25 to 35% too narrow, by our tests."], "caution": "Some of these results are doubtful; see the notes after them.", "structure": {"cell": {"a": 7.807, "b": 8.623, "c": 14.133, "beta": 123.44}, "sites": [["Cs", "4e", 0.2878, 0.0798, 0.7548], ["Rb", "2a", 0, 0, 0], ["Tl", "2d", 0.5, 0, 0.5], ["Br", "4e", 0.1964, 0.013, 0.2721], ["Br", "4e", 0.2382, 0.6641, 0.0361], ["Br", "4e", 0.3752, 0.2202, 0.0396]], "relaxed_in": "r²SCAN+rVV10", "starting_structure": "a calculated one from the Alexandria database"}, "values": {"sites": {"Cs": {"Vzz_1e21_V_per_m2": -3.2, "asymmetry": 0.47, "isotope": "133Cs", "quadrupole_coupling_size_MHz": 0.265, "highest_NQR_line_MHz": 0.056}, "Rb": {"Vzz_1e21_V_per_m2": -1.39, "asymmetry": 0.84, "isotope": "87Rb", "quadrupole_coupling_size_MHz": 4.5, "highest_NQR_line_MHz": 2.5}, "Tl": {"Vzz_1e21_V_per_m2": 2.6, "asymmetry": 0.66}, "Br1": {"Vzz_1e21_V_per_m2": 28.0, "asymmetry": 0.09, "Vzz_axis": "towards a neighbouring Tl", "isotope": "79Br", "quadrupole_coupling_size_MHz": 209, "highest_NQR_line_MHz": 105}, "Br2": {"Vzz_1e21_V_per_m2": 29.1, "asymmetry": 0.07, "Vzz_axis": "towards a neighbouring Tl", "isotope": "79Br", "quadrupole_coupling_size_MHz": 218, "highest_NQR_line_MHz": 109}, "Br3": {"Vzz_1e21_V_per_m2": 27.5, "asymmetry": 0.13, "Vzz_axis": "towards a neighbouring Tl", "isotope": "79Br", "quadrupole_coupling_size_MHz": 205, "highest_NQR_line_MHz": 103}}}, "ground_state": {"method": "r²SCAN+rVV10", "program": "dft", "energy_above_hull_meV_per_atom": 29, "magnetic_order": "none"}, "notes_on_the_results": {"notes": ["By Löwdin's projections, Br1's p orbital along the axis of Vzz holds 1.65 electrons, and the two across it 1.89 each on average; Br2's p orbital along the axis of Vzz holds 1.64 electrons, and the two across it 1.89 each on average; Br3's p orbital along the axis of Vzz holds 1.65 electrons, and the two across it 1.89 each on average. These counts move charge from anions to cations, so they compare only between sites with like neighbours, and to about 0.03 electron. In our tests such counts followed large changes of a gradient, but not always those of about 10%.", "Where the asymmetry is near 1, Vzz's sign and axis say little."]}, "run_times": {"this_property": ["r²SCAN+rVV10 single point with electric field gradients (20 atoms, 60 k-points): 17 s on 16 vCPUs (Intel Xeon).", "r²SCAN+rVV10 single point (20 atoms, 60 k-points): 28 s on 16 vCPUs (Intel Xeon).", "Together these used 12 vCPU-minutes."]}}